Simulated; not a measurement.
{"formula": "Cs2AsOF5", "space_group": "I4mm", "property": "elastic stiffness", "method": {"name": "r²SCAN, from the stresses under strains of about 1% with the atoms relaxed, at 0 K", "program": "dft", "known_error": "In our tests of r²SCAN on semiconductors and insulators without moments, the bulk modulus was typically 6% from the measured one (167 crystals), and the shear modulus 4%, mostly too high (57)."}, "notes": ["The constants are the independent ones, in Voigt's notation, with x along a and y in the plane of a and b.", "The first three moduli are a polycrystal's, as Hill's means of Reuss's and Voigt's bounds, and they give the sound speeds and the Debye temperature. The hydrostatic bulk modulus is a single crystal's, in the limit of zero pressure. The minimum conductivity is Cahill's estimate of what vibrations alone would carry in the same solid fully disordered, at high temperature, and isn't the crystal's.", "An elastically stable crystal can still have unstable vibrations.", "The remaining notes are on the crystal's structure and ground state.", "The gap of a halide in r²SCAN is typically 25 to 35% too narrow, by our tests."], "values": {"bulk_modulus_GPa": 18.2, "shear_modulus_GPa": 6.4, "young_modulus_GPa": 17.3, "poisson_ratio": 0.34, "elastically_stable": true, "elastic_constants_GPa": {"C11": 26.7, "C12": 13.8, "C13": 14.2, "C33": 26.1, "C44": 6.9, "C66": 6.0}, "density_g_per_cm3": 4.08, "hydrostatic_bulk_modulus_GPa": 18.2, "bulk_modulus_bounds_GPa": [18.2, 18.2], "shear_modulus_bounds_GPa": [6.4, 6.4], "universal_anisotropy_index": 0.03, "bulk_over_shear_modulus": 2.83, "young_moduli_along_x_y_z_GPa": [17.0, 17.0, 16.1], "linear_compressibilities_along_x_y_z_per_TPa": [18.2, 18.2, 18.5], "longitudinal_sound_speed_km_per_s": 2.56, "transverse_sound_speed_km_per_s": 1.26, "mean_sound_speed_km_per_s": 1.41, "debye_temperature_K": 154, "minimum_lattice_thermal_conductivity_W_per_m_K": 0.38}, "structure": {"cell": {"a": 6.247, "c": 9.434}, "sites": [["Cs", "4b", 0, 0.5, 0], ["As", "2a", 0, 0, 0.2358], ["O", "2a", 0, 0, 0.0601], ["F", "2a", 0, 0, 0.4285], ["F", "8c", 0.2031, 0.2031, 0.2582]], "relaxed_in": "r²SCAN", "starting_structure": "a calculated one from the Alexandria database"}, "ground_state": {"method": "r²SCAN", "program": "dft", "energy_above_hull_meV_per_atom": 0, "magnetic_order": "none"}, "run_times": {"this_property": ["r²SCAN relaxation in a fixed cell for the elastic constants, 2 runs (9 atoms, 5×5×5 k-mesh, 5 steps): 17 to 22 s each on 16 vCPUs (Intel Xeon).", "r²SCAN relaxation in a fixed cell for the elastic constants, 3 runs (9 atoms, 5×5×5 k-mesh): from 17 s (2 steps) to 55 s (5 steps) on 4 vCPUs (Intel Xeon), summing to 1.9 min.", "Together these used 18 vCPU-minutes."]}}